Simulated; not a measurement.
{"formula": "Nb3TeI4Cl3", "space_group": "P3m1", "property": "refractive index and optical absorption", "method": {"name": "r²SCAN+rVV10 by independent particles, moved to HSE06's gap, without excitons, local fields, phonons or spin–orbit coupling", "program": "dft", "known_error": "In our tests on 54 crystals with direct gaps over 1.2 eV, it missed the refractive index measured below the gap by 3% on average, while Abbe numbers were about a quarter too high, and absorption near the edge was often only half the measured."}, "notes": ["Local fields would lower the index and the absorption most for light polarised perpendicular to its layers. In our tests on four layered semiconductors, that index less the one within the layers was 0.2 to 0.6 too high, so a large birefringence may be half the real one, and a small one many times too small or of the wrong sign. If p, d or f levels of Te and I form a band edge, spin–orbit coupling mixes them, which can brighten a weak or forbidden transition, though not one that parity forbids.", "The onsets share the error of HSE06's gap. We have no test on such crystals, and in our tests on other compounds of early transition metals HSE06 was usually wider than the measured gap, mostly an edge of absorption, by 0.4 to 1.0 eV."], "caution": "The crystal's structure or ground state is in some doubt; see the notes after the results.", "values": {"refractive_index_at_long_wavelengths": 2.75, "electronic_permittivity": 7.56, "refractive_index_at_589_nm": 2.99, "refractive_index_at_589_nm_by_polarisation": {"across c": 3.04, "along c": 2.9}, "birefringence_at_long_wavelengths": 0.415, "birefringence_at_589_nm": 0.142, "abbe_number": null, "onset_of_direct_absorption_at_1_per_μm_eV": 1.57, "onset_above_band_gap_eV": 0.01, "onset_of_direct_absorption_at_10_per_μm_eV": 1.8, "direct_absorption_at_589_nm_per_μm": 2.1, "efficiency_of_an_ideal_solar_cell_0.5_μm_thick_by_direct_absorption_percent": 30.4}, "structure": {"cell": {"a": 7.464, "c": 6.694}, "sites": [["Nb", "3d", 0.1306, 0.8694, 0], ["Te", "1a", 0, 0, 0.3154], ["I", "1b", "1/3", "2/3", 0.764], ["I", "3d", 0.5025, 0.4975, 0.2299], ["Cl", "3d", 0.8428, 0.1572, 0.7696]], "relaxed_in": "r²SCAN+rVV10", "starting_structure": "a calculated one, made by putting other elements into a structure from the Materials Project or the Crystallography Open Database and relaxing it with the learned potential PET-OMat"}, "ground_state": {"method": "r²SCAN+rVV10", "program": "dft", "energy_above_hull_meV_per_atom": 2, "magnetic_order": "none"}, "notes_on_the_results": {"notes": ["Every transition is moved up by 0.63 eV, which makes the least direct gap 1.57 eV, as in HSE06. That is also its band gap, to within 0.02 eV.", "The transition across r²SCAN+rVV10's least direct gap, at M, is weak: its Kane energy 2|p|²/m is 0.06 eV, as a mean over polarisations (0.08 across c and 0.01 along c). The first transition at that point whose mean Kane energy is 1 eV or more lies 1.89 eV higher.", "The polarisations' onsets lie close together: their spread, from where one reaches 1 per μm to where all do, is 0.03 eV.", "Up to 9 eV, the mean ε₂, smoothed by 0.1 eV, has 6 peaks, of which the lowest in energy and the most prominent are 3.2 at 1.8 eV, 10 at 3.5 eV, 7.2 at 4.3 eV and 7.0 at 5.8 eV.", "Light of 589 nm lies above the direct gap, so the index there is the real part of a complex one, which we haven't tested and which can change fast with the wavelength. The mean index doesn't rise from 656 nm to 486, where it is 2.83 and 2.58, so it has no Abbe number.", "Sunlight (AM1.5G) offers 27.1 mA/cm² above the band gap of 1.56 eV, of which a film 500 nm thick on a mirror, with no reflection at its front, absorbs 26.3. With only the radiative loss of a perfect absorber with that gap, a film's efficiency would be 30.4%.", "Spin–orbit coupling, which is left out, narrows the band gap by 0.11 eV, but hardly changes the least direct one.", "The remaining notes are on the crystal's structure and ground state.", "At its size, the gap in r²SCAN+rVV10 is typically 20 to 40% too narrow, by our tests, and can be under half the real one."]}, "run_times": {"this_property": ["HSE06 single point with band energies (11 atoms, 4×4×4 k-mesh, bands at 3 k-points): 99 s on 16 vCPUs (Intel Xeon).", "r²SCAN+rVV10 single point with independent-particle optics (11 atoms, 150 k-points, 145 bands, k·p interpolation between the k-points): 2.9 min on 4 vCPUs (Intel Xeon).", "r²SCAN+rVV10 single point with independent-particle optics (11 atoms, 150 k-points, 1 k-point for the optics, 33 empty bands): 1.8 min on 4 vCPUs (Intel Xeon).", "Together these used 45 vCPU-minutes."]}}